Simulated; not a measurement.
{"formula": "KIn4S5Cl", "space_group": "P2_1/m", "property": "relaxed structure and formation energy", "method": {"name": "r²SCAN", "program": "dft", "known_error": "On compounds other than oxides and halides in our tests, it missed measured formation enthalpies by 0.06 eV per atom and volumes by 1.6% on average. Its competing phases and elements may have used any of our builds. Put on one zero, their energies agreed within 0.13 meV per atom in nine of ten, but about one magnetic run in fifty ended in another state."}, "notes": ["A learned potential took the relaxation's first steps, and DFT finished it. No distortion of lower symmetry was looked for, except any that an order of spins or orbitals brings, so the crystal may be unstable against one.", "The hull is built from a list of measured and predicted phases of these elements, in the same method. Most of those were relaxed by a learned potential and then loosely by DFT, which in a few left the potential's cell as it was.", "A label such as In1 counts that element's sites, in the structure's order.", "Our list of phases has no other structure of this formula, so none was compared.", "The gap in r²SCAN is typically 20 to 30% too narrow, by our tests."], "values": {"formation_energy_eV_per_atom": -1.021, "energy_above_hull_meV_per_atom": 0, "cohesive_energy_eV_per_atom": 3.43, "band_gap_eV": 2.03, "gap_is_direct": false, "least_direct_gap_eV": 2.11, "density_g_per_cm3": 4.29, "volume_Å3_per_atom": 24.41, "magnetic_order": "none", "dimensions_of_bonding": 3, "is_polar": false, "nearest_neighbours_Å": {"In–S": 2.52, "In–Cl": 2.81, "K–Cl": 3.17}, "neighbours": {"K": "3 Cl (2 at 3.17 and 1 at 3.19 Å) and 5 S (2 at 3.28, 1 at 3.38 and 2 at 3.42 Å)", "In1": "4 S (1 at 2.55, 2 at 2.56 and 1 at 2.58 Å) and 2 Cl at 2.81 Å", "In2 and In3": "3 S at 2.52 to 2.57 Å and 1 In at 2.77 Å [InS₃, with angles of 92, 95, 100 and 101°]", "In4": "6 S (3 at 2.62, 1 at 2.64 and 2 at 2.68 Å) [InS₆ octahedron, angles 84 to 98°]", "S1": "3 In (1 at 2.55 and 2 at 2.56 Å) and 2 K at 3.42 Å", "S2": "3 In (1 at 2.52 and 2 at 2.62 Å)", "S3": "3 In (2 at 2.56 and 1 at 2.58 Å) and 1 K at 3.38 Å", "S4": "3 In (2 at 2.57 and 1 at 2.62 Å) and 2 K at 3.28 Å", "S5": "4 In (1 at 2.55, 1 at 2.64 and 2 at 2.68 Å)", "Cl": "2 In at 2.81 Å (89° apart) and 3 K (2 at 3.17 and 1 at 3.19 Å)"}, "shortest_distances_of_other_pairs_Å": {"K–K": 3.94}, "lowest_mixture_of_other_formulas": [{"formula": "In2S3", "space_group": "I4_1/amd", "share_of_atoms": 0.455, "formation_energy_eV_per_atom": -0.767, "structure_is_from": "the Materials Project"}, {"formula": "InS", "space_group": "P6_3/mmc", "share_of_atoms": 0.364, "formation_energy_eV_per_atom": -0.707, "structure_is_by_analogy": true}, {"formula": "KCl", "space_group": "Fm-3m", "share_of_atoms": 0.182, "formation_energy_eV_per_atom": -2.238, "structure_is_from": "the Materials Project"}], "energy_above_that_mixture_meV_per_atom": -8}, "structure": {"cell": {"a": 8.986, "b": 3.941, "c": 15.202, "beta": 94.27}, "sites": [["K", "2e", 0.1076, 0.25, 0.1498], ["In", "2e", 0.3655, 0.25, 0.9367], ["In", "2e", 0.4477, 0.25, 0.3516], ["In", "2e", 0.732, 0.25, 0.2928], ["In", "2e", 0.8432, 0.25, 0.5541], ["S", "2e", 0.1848, 0.25, 0.7992], ["S", "2e", 0.3336, 0.25, 0.4985], ["S", "2e", 0.4678, 0.25, 0.0999], ["S", "2e", 0.7173, 0.25, 0.704], ["S", "2e", 0.9632, 0.25, 0.4006], ["Cl", "2e", 0.829, 0.25, 0.0067]], "relaxed_in": "r²SCAN", "before_relaxation": {"source": "a guess, made by putting other elements into another crystal's structure, and relaxing or resizing it with learned potentials", "space_group": "P2_1/m", "cell": {"a": 8.989, "b": 3.94, "c": 15.183, "beta": 94.15}, "sites": [["K", "2e", 0.1034, 0.25, 0.1503], ["In", "2e", 0.3659, 0.25, 0.937], ["In", "2e", 0.4455, 0.25, 0.3508], ["In", "2e", 0.7304, 0.25, 0.2929], ["In", "2e", 0.8438, 0.25, 0.5542], ["S", "2e", 0.1856, 0.25, 0.7992], ["S", "2e", 0.3327, 0.25, 0.4981], ["S", "2e", 0.4676, 0.25, 0.1006], ["S", "2e", 0.7183, 0.25, 0.7051], ["S", "2e", 0.9628, 0.25, 0.3998], ["Cl", "2e", 0.829, 0.25, 0.0058]]}}, "notes_on_the_results": {"notes": ["Through its 3 to 6 S and 0 to 2 Cl, each In shares edges with 0 to 6 In, and corners with 2 to 7 In (In–S–In 100 to 130°). That count leaves out K.", "The formation energy is relative to bcc K, tetragonal In, orthorhombic S₈ and Cl₂ molecules.", "The InS in the mixture lies 5 meV per atom below a measured form, which is in space group Pnnm (COD 1540925).", "The relaxed crystal is itself among the listed phases, one built by analogy with a form of TlIn₄S₅Cl.", "No moments survive from a start with parallel spins.", "The band gap is indirect, from a point near k = (0.48, 0.09, −0.51) to a point near k = (0.27, 0, −0.03). At their nearest, the two edges' k-points lie 0.28 Å⁻¹ apart. The least direct gap lies at a point near k = (0.31, 0, −0.06). Here k is in the reciprocal axes of the conventional cell."]}, "run_times": {"relaxation_and_ground_state": ["The learned potential PET-MAD, first guess at the structure, which DFT may not use (22 atoms): 12 s on 4 vCPUs (AMD EPYC).", "r²SCAN single point (22 atoms, 20 k-points, spin-polarised): 43 s on 4 vCPUs (Intel Xeon).", "r²SCAN single point (22 atoms, 80 k-points): 27 s on 16 vCPUs (Intel Xeon).", "r²SCAN relaxation (22 atoms, 20 k-points, 6 steps): 24 s on 16 vCPUs (Intel Xeon).", "r²SCAN single point with band energies, 4 runs (22 atoms, 20 k-points): from 11 s (bands at 20 k-points) to 20 s (bands at 70 k-points) on 16 vCPUs (Intel Xeon), summing to 62 s.", "r²SCAN single point with band energies (22 atoms, 20 k-points, bands at 10 k-points): 34 s on 4 vCPUs (Intel Xeon).", "Together these used 36 vCPU-minutes."]}}